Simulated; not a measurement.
{"formula": "CaCN2", "space_group": "R-3m", "property": "point defect", "of": {"defect": "N vacancy"}, "method": {"name": "r²SCAN supercell at one k-point, searched from several starting structures in PBEsol, corrected for its size, and set against HSE06's band edges", "program": "VASP 6.6.1, with our DFT code for the band edges and the permittivity, and pydefect 0.10.1 for the correction", "known_error": "Seven anion vacancies' levels were 0.6 eV from measured ones on average; formation energies were 0.5 eV off for Schottky and Frenkel pairs, nearly all in halides, and a like calculation of neutral oxygen vacancies was 0.8 eV off."}, "notes": ["Charges from +3 to −3 were calculated, in a supercell of 64 atoms whose images lie 9.8 Å apart. There, at one mean-value k-point, away from Γ, VASP relaxed 13 defect structures with PBEsol, and then, with r²SCAN, the best at each charge that the defect held. A relaxation stops, often at its first step in the second functional, once it is predicted to gain under 4 meV more in the first or 8 meV in the second, and that gain is counted. One that runs out of steps may have up to 50 meV left. The size correction (after Kumagai and Oba) uses a static permittivity of 6.1 to 10.3 by axis.", "The remaining notes are on the crystal's structure and ground state.", "The gap in r²SCAN is typically 20 to 30% too narrow, by our tests."], "caution": "Some of these results are doubtful; see the notes after them.", "values": {"host_band_gap_eV": 4.82, "stable_charges": [1, 0, -1], "transition_levels": [{"charges": "+1/0", "above_valence_band_eV": 3.68, "below_conduction_band_eV": 1.13}, {"charges": "0/-1", "above_valence_band_eV": 4.29, "below_conduction_band_eV": 0.53}], "formation_energy_with_fermi_level_at_valence_band_top_eV": {"+1": -1.7, "0": 1.99, "-1": 6.28, "-2": 11.31, "-3": 16.61}, "formation_energy_with_fermi_level_in_mid_gap_eV": 0.71, "growth_for_these_energies": {"favours_the_defect": "most", "chemical_potentials_from_elements_at_0_K_eV": {"N": -1.73}, "in_equilibrium_with": ["solid Ca₄(CN₂)N₂ from the Materials Project", "solid Ca₂C₃ from our own calculations"]}, "opposite_growth": {"chemical_potentials_from_elements_at_0_K_eV": {"N": -1.03}, "in_equilibrium_with": ["N₂ gas at 1000 K and 1 bar"], "adds_to_formation_energy_eV": 0.7}, "unpaired_electrons": {"+1": 0, "0": 1, "-1": 2}, "capture_of_a_carrier": {"charge_before": 0, "captures": "hole", "zero_phonon_line_eV": 3.68, "relaxation_energy_eV": 1.09, "mean_phonon_energy_meV": 119, "huang_rhys_factor": null, "classical_barrier_to_nonradiative_capture_eV": 1.53, "emission_peak_if_radiative_eV": 2.59, "emission_width_at_300_K_eV": 0.86}}, "structure": {"cell": {"a": 3.683, "c": 14.795}, "sites": [["Ca", "3a", 0, 0, 0], ["C", "3b", 0, 0, 0.5], ["N", "6c", 0, 0, 0.417]], "relaxed_in": "r²SCAN", "starting_structure": "a measured one from the Crystallography Open Database"}, "ground_state": {"method": "r²SCAN", "program": "our DFT code", "energy_above_hull_meV_per_atom": 0, "magnetic_order": "none"}, "notes_on_the_results": {"notes": ["Aligned by the mean electrostatic potential, HSE06's valence-band top lies 0.49 eV below r²SCAN's, and its conduction-band bottom 0.34 eV above r²SCAN's, whose gap is 3.99 eV with the supercell's settings. Unless it is said below, a deep level stays put while those edges move, so its depth changes by that edge's shift.", "At a charge of +1, its nearest C (at first 1.23 Å away) moves about 0.4 Å inwards. At a charge of 0, with one unpaired electron and 62% of the atoms' spin on one C and one N, its nearest C (at first 1.23 Å away) moves about 0.25 Å inwards. At a charge of −1, with two unpaired electrons and 64% of the atoms' spin on one C and one N, its nearest C (at first 1.23 Å away) moves about 0.45 Å inwards.", "At a charge of −3 it or the atoms near it can rearrange, but the best such structure that was found misses being stable by 0.70 eV where it comes nearest: its nearest C (at first 1.23 Å away) moves about 0.25 Å inwards.", "At a charge of 0 the defect can capture a hole from the valence-band top, which frees 3.68 eV. The atoms then move, by 2.6 amu^½ Å in mass-weighted distance, and give 1.09 eV to phonons, so the emission peaks at 2.59 eV. Of that relaxation, 0.41 eV is the correction for the cell's size, mostly for the ions' polarisation beyond it. The motion and its forces are only those within the cell. By the forces that set off that motion, the phonons' mean energy is 119 meV, and so the Huang–Rhys factor is 9.2. That makes the band 0.85 eV wide at half its height in the cold, and 0.86 eV at 300 K. The two states' parabolas cross 1.5 eV up, which is the classical barrier to capture without light. Any error in HSE06's gap passes into these energies. Stiff modes rule the phonons' mean energy, and far softer ones the atoms' motion, so that Huang–Rhys factor can't be trusted. The hole is taken from its band's edge, though by this method it first traps itself in this crystal, by 0.17 eV, which would lower the zero-phonon line by as much. In our tests in GaN, this method's emission peaks were 0.15 to 0.9 eV too low.", "N₂ is taken as no richer than at 1000 K and 1 bar, and all else is at 0 K. With the Fermi level less than 1.70 eV above the valence-band top its energy is below zero, so it would form until it had pushed the Fermi level back.", "The size correction reaches 2.0 eV, so the energy at a charge of −3 is less sure. By this method, the last electron at a charge of −1 is bound hardly more deeply, if at all, than one that traps itself in the perfect crystal, which gains 0.50 eV with its self-interaction avoided. So it may belong or pass to the host, and that charge may not be stable. Each charge's spin was chosen in PBEsol, at a k-point that splits degenerate levels, so a higher one may be the true one. HSE06 often makes so wide a gap too narrow, by a few tenths of an eV or, in the widest, by over 2 eV, so levels may lie further from one edge or both than is given, and one just inside the true gap may be missed. The edges' error also passes into the formation energies of charged states, and of those with a shallow or localised carrier."]}, "run_times": {"this_property": ["Our DFT code, r²SCAN single point (4 atoms, 196 k-points): 3 s on 4 vCPUs (AMD EPYC).", "Our DFT code, HSE06 single point with band energies (4 atoms, 108 k-points, bands at 3 k-points): 8 s on 16 vCPUs (AMD EPYC).", "Our DFT code, r²SCAN single point with band energies (4 atoms, 320 k-points, bands at 4 k-points): 5 s on 4 vCPUs (AMD EPYC).", "Our DFT code, r²SCAN DFPT Γ-point phonons, permittivity and Born charges with their ground state (4 atoms, 196 k-points, further k-points of its own for the field's response): 13 s on 4 vCPUs (AMD EPYC).", "pydefect, finite-size charge corrections, 16 runs: 2 to 3 s each on 4 vCPUs, summing to 34 s.", "Its runs, timed or not, include those on the perfect crystal, and any on an element, but not those behind its hull of competing phases."]}}